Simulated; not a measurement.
{"formula": "C20H32Ag2N6O6P2", "space_group": "P-1", "property": "Bader charges", "method": {"name": "r²SCAN+rVV10, with Bader's analysis of the density", "program": "our DFT code", "known_error": "In our tests on over 100 crystals, our DFT code's and VASP's mean charges of an element differed by 0.01 e in the median, and by about 0.3 e at most, in perchlorates, where our DFT code's match a calculation with all the electrons."}, "notes": ["Sites are numbered by element in the order of the structure's list, and are given only where an element's atoms differ by 0.05 e or more.", "A Bader charge is not an oxidation state: in a salt it's usually smaller, and in an alloy it also counts how the atoms share the space.", "Our own script averages the atoms' charges, and gives any maximum of the density on a bond between two like atoms of a non-metal or metalloid to those atoms.", "The remaining notes are on the crystal's structure and ground state.", "r²SCAN+rVV10 puts Cu's and Ag's filled d levels too high, so such a compound's gap is typically 0.6 to 1.1 eV too narrow, and can close."], "values": {"mean_charges_e": {"Ag": 0.46, "C": 0.27, "P": 1.63, "O": -1.26, "N": -1.06, "H": 0.13}, "charges_of_unlike_sites_e": {"C1": -0.05, "C2": 1.72, "C3": -0.04, "C4": -0.25, "C5": -0.05, "C6": -0.24, "C7": 0.64, "C8": 0.62, "C9": 0.64, "C10": -0.27, "H1": 0.06, "H2": 0.09, "H3": 0.04, "H4": 0.06, "H5": 0.62, "H6": 0.59, "H7": 0.07, "H8": 0.08, "H9": 0.07, "H10": 0.07, "H11": 0.09, "H12": 0.04, "H13": 0.07, "H14": 0.07, "H15": 0.09, "H16": 0.05}, "mean_basin_volumes_Å3": {"Ag": 22.9, "C": 8.7, "P": 13.5, "O": 17.6, "N": 10.0, "H": 5.7}}, "structure": {"cell": {"a": 6.958, "b": 9.715, "c": 10.101, "alpha": 95.13, "beta": 108.65, "gamma": 107.25}, "sites": [["Ag", "2i", 0.0375, 0.4082, 0.3537], ["C", "2i", 0.0518, 0.8791, 0.4566], ["C", "2i", 0.1096, 0.7496, 0.412], ["C", "2i", 0.1601, 0.1381, 0.5557], ["C", "2i", 0.172, 0.1359, 0.1724], ["C", "2i", 0.2113, 0.0184, 0.5125], ["C", "2i", 0.2666, 0.4055, 0.0866], ["C", "2i", 0.3089, 0.1867, 0.982], ["C", "2i", 0.3799, 0.6114, 0.872], ["C", "2i", 0.458, 0.8413, 0.7966], ["C", "2i", 0.464, 0.6271, 0.6556], ["P", "2i", 0.2446, 0.3334, 0.2466], ["O", "2i", 0.0112, 0.3762, 0.5828], ["O", "2i", 0.2516, 0.803, 0.1022], ["O", "2i", 0.2696, 0.7713, 0.3756], ["N", "2i", 0.3174, 0.1093, 0.1025], ["N", "2i", 0.36, 0.6808, 0.7456], ["N", "2i", 0.3991, 0.3462, 0.0276], ["H", "2i", 0.007, 0.0963, 0.0942], ["H", "2i", 0.1037, 0.3755, 0.0068], ["H", "2i", 0.1406, 0.1551, 0.9106], ["H", "2i", 0.1763, 0.0743, 0.2583], ["H", "2i", 0.2644, 0.7956, 0.2003], ["H", "2i", 0.2689, 0.906, 0.0971], ["H", "2i", 0.2854, 0.2454, 0.6003], ["H", "2i", 0.2861, 0.6473, 0.9272], ["H", "2i", 0.3394, 0.5256, 0.1164], ["H", "2i", 0.3141, 0.4922, 0.8354], ["H", "2i", 0.3767, 0.0337, 0.5232], ["H", "2i", 0.3621, 0.8756, 0.8514], ["H", "2i", 0.4036, 0.1532, 0.9259], ["H", "2i", 0.3829, 0.5082, 0.6186], ["H", "2i", 0.4419, 0.6774, 0.5616], ["H", "2i", 0.4524, 0.8946, 0.7053]], "relaxed_in": "r²SCAN+rVV10", "starting_structure": "a measured one from the Crystallography Open Database"}, "ground_state": {"method": "r²SCAN+rVV10", "program": "our DFT code", "energy_above_hull_meV_per_atom": 270, "magnetic_order": "none"}, "run_times": {"this_property": ["Our DFT code, r²SCAN+rVV10 single point with Bader charges (68 atoms, 72 k-points): 51 s on 16 vCPUs (AMD EPYC)."]}}